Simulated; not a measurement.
{"formula": "Mg2GaSn2", "space_group": "Cmc2_1", "property": "electric field gradients and quadrupole couplings", "method": {"name": "r²SCAN", "program": "dft", "known_error": "In our tests on 74 crystals, 83 quadrupole couplings of various elements lay typically 10% from the measured ones, and within 25% four times in five, though small ones can be far off."}, "notes": ["The gradients are for atoms at rest. Vzz is the tensor's principal value of largest size. A coupling is the size of eQVzz/h, for the isotope's tabulated quadrupole moment Q (Stone, IAEA, INDC(NDS)-0833, 2021). A site's number counts its element's sites in the structure's order.", "Spin–orbit coupling is left out, which can move the gradients at and beside Sn. In our tests it moved some heavy elements' by next to nothing, and Bi's in Bi₂Se₃ by over half.", "The remaining notes are on the crystal's structure and ground state.", "r²SCAN puts grey tin, the reference for Sn, about 0.1 eV per atom too far below white tin, the metal (against the real difference in Mehl et al., arXiv:2010.07168). So a metal's formation energy can be about 0.1 eV too high for each Sn atom, as our fit to measured intermetallics also finds, with a wide scatter. That changes its energy above the hull only where elemental Sn is a competing phase."], "caution": "Some of these results are doubtful; see the notes after them.", "structure": {"cell": {"a": 4.573, "b": 16.399, "c": 6.116}, "sites": [["Mg", "4a", 0, 0.0976, 0], ["Mg", "4a", 0, 0.2989, 0.2315], ["Ga", "4a", 0, 0.102, 0.5089], ["Sn", "4a", 0, 0.3181, 0.7402], ["Sn", "4a", 0, 0.4958, 0.2645]], "relaxed_in": "r²SCAN", "starting_structure": "a calculated one from the Alexandria database"}, "values": {"sites": {"Mg1": {"Vzz_1e21_V_per_m2": 0.63, "asymmetry": 0.29, "isotope": "25Mg", "quadrupole_coupling_size_MHz": 3.01, "highest_NQR_line_MHz": 0.89}, "Mg2": {"Vzz_1e21_V_per_m2": 0.29, "asymmetry": 0.49, "isotope": "25Mg", "quadrupole_coupling_size_MHz": 1.41, "highest_NQR_line_MHz": 0.407}, "Ga": {"Vzz_1e21_V_per_m2": -2.81, "asymmetry": 0.27, "Vzz_axis": "at 21° to its shortest bond (to Mg)", "isotope": "69Ga", "quadrupole_coupling_size_MHz": 11.6, "highest_NQR_line_MHz": 5.87}, "Sn1": {"Vzz_1e21_V_per_m2": 9.43, "asymmetry": 0.34}, "Sn2": {"Vzz_1e21_V_per_m2": 3.23, "asymmetry": 0.69}}}, "ground_state": {"method": "r²SCAN", "program": "dft", "energy_above_hull_meV_per_atom": 167, "magnetic_order": "none"}, "notes_on_the_results": {"notes": ["By Löwdin's projections, Ga's p orbital along the axis of Vzz holds 0.87 electrons, and the two across it 0.68 each on average. These counts move charge from anions to cations, so they compare only between sites with like neighbours, and to about 0.03 electron. In our tests an imbalance of under 0.2 electron followed the gradient poorly.", "At Mg1, Mg2, Sn1 and Sn2, a coarser mesh of k-points may change the gradient by up to a quarter, or by 0.04 × 10²¹ V/m² where it is small."]}, "run_times": {"this_property": ["r²SCAN single point with electric field gradients, 2 runs (10 atoms): 20 s (864 k-points) and 33 s (1,728 k-points) on 16 vCPUs (AMD EPYC).", "r²SCAN single point (10 atoms, 360 k-points): 61 s on 4 vCPUs (Intel Xeon).", "Together these used 18 vCPU-minutes."]}}